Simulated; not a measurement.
{"formula": "Ca4ZnGa", "space_group": "P4/mmm", "property": "magnetic ground state among collinear orders", "method": {"name": "r²SCAN", "program": "dft", "known_error": "On metals with no moment on V to Ni or in an f shell in our tests, it told rightly whether a magnet has a net moment or is an antiferromagnet in 4 of 7, gave moments to 7 of 18 that have no magnetic order, and made weak magnets' moments several times too large. Its competing phases and elements may have used any of our builds. Put on one zero, their energies agreed within 0.13 meV per atom in nine of ten, but about one magnetic run in fifty ended in another state."}, "notes": ["The polarisation is averaged over about 0.1 eV."], "caution": "Some of these results are doubtful; see the notes after them.", "structure": {"cell": {"a": 3.683, "c": 13.361}, "sites": [["Ca", "2g", 0, 0, 0.367], ["Ca", "2h", 0.5, 0.5, 0.1331], ["Zn", "1a", 0, 0, 0], ["Ga", "1d", 0.5, 0.5, 0.5]], "relaxed_in": "r²SCAN", "starting_structure": "a calculated one from the Alexandria database"}, "values": {"magnetic_order": "ferromagnetic", "kind_of_order_is_decided_in_this_method": false, "net_moment_μB_per_formula_unit": 0.46, "magnetisation_T": 0.03, "spin_polarisation_at_fermi_level_percent": 0, "list_of_orders": [{"order": "parallel spins", "energy_meV_per_magnetic_atom": -3.2}, {"order": "no moments", "energy_meV_per_magnetic_atom": 0}]}, "ground_state": {"method": "r²SCAN", "program": "dft", "energy_above_hull_meV_per_atom": 33}, "notes_on_the_results": {"notes": ["By their coarse meshes of k-points, the list's energies can be several meV off.", "The magnetic order is undecided, since the lowest states are too close to rank with confidence. One of them has no moments, and the values are for another. The moment lies between the atoms. DFT often gives a metal weak moments that the real one lacks, so this one's may not be real.", "This is the lowest state found from seven collinear starts. The list's distances and energies, per Ca, are from rougher runs with fewer k-points, on the structure relaxed from parallel spins. With the two compared states relaxed and with the full k-points, the best other state lies 1.9 meV per Ca higher. Most of the moment lies outside the spheres of the atoms that count as magnetic, so these energies aren't couplings between those atoms' spins."]}}